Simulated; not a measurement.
{"formula": "Ba2PdAg", "space_group": "P4/mmm", "property": "plasma frequency and Fermi velocity", "method": {"name": "r²SCAN", "program": "The DFT code and BoltzTraP2 26.3.1", "known_error": "In our tests on 28 metals, its plasma frequencies missed the measured ones by 13% in the median and were mostly too high, most of all in the magnets Fe and FeSn, at 1.7 and 2.6 times the measured."}, "notes": ["BoltzTraP2 interpolated the bands from 165 irreducible k-points. The sums over the Fermi surface are at 300 K, without spin–orbit coupling. The plasma frequency is Drude's, unscreened. All electrons are taken to have one mean free path λ, which isn't calculated. Correlations that make electrons heavier are left out."], "caution": "The crystal's structure or ground state is in some doubt; see the notes after the results.", "values": {"plasma_frequency_eV": 4.02, "rms_fermi_velocity_1e5_m_per_s": 5.9, "resistivity_times_mean_free_path_1e-16_ohm_m2": 19.5, "lowest_plasma_frequency_eV": 3.86, "highest_plasma_frequency_eV": 4.09, "resistivity_times_mean_free_path_along_best_axis_1e-16_ohm_m2": 18.4, "resistivity_times_mean_free_path_along_worst_axis_1e-16_ohm_m2": 21.8}, "structure": {"cell": {"a": 3.953, "c": 7.98}, "sites": [["Ba", "2g", 0, 0, 0.2326], ["Pd", "1c", 0.5, 0.5, 0], ["Ag", "1d", 0.5, 0.5, 0.5]], "relaxed_in": "r²SCAN", "starting_structure": "a calculated one from the Alexandria database"}, "ground_state": {"method": "r²SCAN", "program": "dft", "energy_above_hull_meV_per_atom": 35, "magnetic_order": "none"}, "notes_on_the_results": {"notes": ["The plasma frequency is 4.09 eV in the ab plane and 3.86 along c, with a root mean square of 4.02. On their own k-mesh, these sums have 0.55 states per eV and atom at the Fermi level.", "The resistivity times λ is 18.4 × 10⁻¹⁶ Ω m² in the ab plane and 21.8 along c, with a harmonic mean of 19.5.", "The remaining notes are on the crystal's structure and ground state.", "Another structure of this formula, one from OQMD in space group P2_1/m, lies 33 meV per atom below the crystal."]}, "run_times": {"this_property": ["r²SCAN single point with band energies, 3 runs (4 atoms, 384 k-points): from 14 s (bands at 165 k-points) to 22 s (bands at 320 k-points) on 4 vCPUs (Intel Xeon), summing to 51 s.", "BoltzTraP2, band interpolation and Boltzmann transport, 2 runs (4 atoms, 4 bands): 5 s (165 irreducible k-points) and 7 s (72 irreducible k-points) on 4 vCPUs (AMD EPYC).", "Together these used 4.2 vCPU-minutes."]}}